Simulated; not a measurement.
{"formula": "Zr3Mn8Si", "space_group": "Cm", "property": "electric field gradients and quadrupole couplings", "method": {"name": "r²SCAN", "program": "dft", "known_error": "In our tests on 74 crystals, none a known magnet or with a U, 83 quadrupole couplings lay typically 10% from the measured ones, but small ones can be far off, and in four salts with nearly degenerate d orbitals Fe's Mössbauer splittings were mostly 1.6 to 3 times too large."}, "notes": ["The gradients are for atoms at rest. Vzz is the tensor's principal value of largest size. A coupling is the size of eQVzz/h, for the isotope's tabulated quadrupole moment Q (Stone, IAEA, INDC(NDS)-0833, 2021). A site's number counts its element's sites in the structure's order.", "The gradients are those of the magnetic state, whose order, uneven filling of the orbitals or slight distortion can give a site a gradient or an asymmetry that the structure's symmetry forbids. Where it makes a site's atoms differ, the largest is given. An NQR line leaves out the hyperfine field of that order, which would split it.", "The remaining notes are on the crystal's structure and ground state.", "A non-collinear magnetic order, of which none was calculated, may be lower.", "r²SCAN can give a metal moments that are too large, or that the real one lacks, and can choose the wrong order.", "r²SCAN's large moments on Mn made several metals' volumes over 5% too large in our tests."], "caution": "Some of these results are doubtful; see the notes after them.", "values": {"sites": {"Zr1": {"Vzz_1e21_V_per_m2": -1.51, "asymmetry": 0.29, "isotope": "91Zr", "quadrupole_coupling_size_MHz": 6.41, "highest_NQR_line_MHz": 1.89}, "Zr2": {"Vzz_1e21_V_per_m2": -3.18, "asymmetry": 0.88, "isotope": "91Zr", "quadrupole_coupling_size_MHz": 13.5, "highest_NQR_line_MHz": 3.65}, "Zr3": {"Vzz_1e21_V_per_m2": -2.57, "asymmetry": 0.68, "isotope": "91Zr", "quadrupole_coupling_size_MHz": 10.9, "highest_NQR_line_MHz": 3.05}, "Mn1": {"Vzz_1e21_V_per_m2": 4.03, "asymmetry": 0.21, "Vzz_axis": "at 76° to its shortest bond (to Mn)", "isotope": "55Mn", "quadrupole_coupling_size_MHz": 32.2, "highest_NQR_line_MHz": 9.57}, "Mn2": {"Vzz_1e21_V_per_m2": -2.99, "asymmetry": 0.13, "Vzz_axis": "along c", "isotope": "55Mn", "quadrupole_coupling_size_MHz": 23.9, "highest_NQR_line_MHz": 7.13}, "Mn3": {"Vzz_1e21_V_per_m2": -4.97, "asymmetry": 0.25, "Vzz_axis": "at 41° to its shortest bond (to Mn)", "isotope": "55Mn", "quadrupole_coupling_size_MHz": 39.7, "highest_NQR_line_MHz": 11.8}, "Mn4": {"Vzz_1e21_V_per_m2": -4.41, "asymmetry": 0.29, "Vzz_axis": "along a", "isotope": "55Mn", "quadrupole_coupling_size_MHz": 35.2, "highest_NQR_line_MHz": 10.4}, "Mn5": {"Vzz_1e21_V_per_m2": -4.31, "asymmetry": 0.44, "Vzz_axis": "at 59° to its shortest bond (to Mn)", "isotope": "55Mn", "quadrupole_coupling_size_MHz": 34.4, "highest_NQR_line_MHz": 9.97}, "Mn6": {"Vzz_1e21_V_per_m2": 3.63, "asymmetry": 0.14, "Vzz_axis": "at 72° to its shortest bond (to Mn)", "isotope": "55Mn", "quadrupole_coupling_size_MHz": 29.0, "highest_NQR_line_MHz": 8.66}, "Si": {"Vzz_1e21_V_per_m2": -2.16, "asymmetry": 0.8}}}, "structure": {"cell": {"a": 8.808, "b": 5.219, "c": 8.109, "beta": 90.58}, "sites": [["Zr", "2a", 0, 0, 0], ["Zr", "2a", 0.0011, 0, 0.634], ["Zr", "2a", 0.3201, 0, 0.1569], ["Mn", "2a", 0.4856, 0, 0.8162], ["Mn", "2a", 0.6578, 0, 0.0685], ["Mn", "2a", 0.6614, 0, 0.5711], ["Mn", "2a", 0.833, 0, 0.3213], ["Mn", "4b", 0.0777, 0.2436, 0.3297], ["Mn", "4b", 0.2456, 0.2459, 0.819], ["Si", "2a", 0.3142, 0, 0.5162]], "relaxed_in": "r²SCAN", "starting_structure": "a calculated one from the Materials Project"}, "ground_state": {"method": "r²SCAN", "program": "dft", "energy_above_hull_meV_per_atom": 166, "magnetic_order": "antiferromagnetic"}, "notes_on_the_results": {"notes": ["By Löwdin's projections, Mn3's d orbitals hold 5.68 electrons, and dxy + dx²−y² − (dxz + dyz)/2 − dz² is −0.01, with z along the axis of Vzz; Mn4's d orbitals hold 5.70 electrons, and dxy + dx²−y² − (dxz + dyz)/2 − dz² is −0.04, with z along the axis of Vzz; Mn5's d orbitals hold 5.74 electrons, and dxy + dx²−y² − (dxz + dyz)/2 − dz² is −0.07, with z along the axis of Vzz. These counts move charge from anions to cations, so they compare only between sites with like neighbours, and to about 0.03 electron. A positive imbalance makes Vzz more positive, but uneven p orbitals, which aren't counted, often outweigh it.", "At Zr1, Zr2, Zr3 and Si, a coarser mesh of k-points may change the gradient by up to a quarter, or by 0.04 × 10²¹ V/m² where it is small.", "Where the asymmetry is near 1, Vzz's sign and axis say little.", "The remaining notes are on the crystal's structure and ground state.", "The crystal's relaxation began in space group P3m1 with 12 atoms in the primitive cell, and didn't keep that symmetry."]}, "run_times": {"this_property": ["r²SCAN single point with electric field gradients, 2 runs (24 atoms, spin-polarised): 9.4 min (240 k-points) and 15 min (480 k-points) on 16 vCPUs (Intel Xeon).", "r²SCAN single point (24 atoms, 240 k-points, spin-polarised): 6.1 min on 16 vCPUs (Intel Xeon).", "Together these used 8.2 vCPU-hours."]}}